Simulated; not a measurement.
{"formula": "LaPd2SnBi", "space_group": "P4/nmm", "property": "band gap", "method": {"name": "HSE06, without phonons or spin–orbit coupling, but for the values that name the coupling", "program": "dft", "known_error": "In our tests HSE06 closed several narrow gaps, of up to 0.3 eV, and an optical one of 0.75 eV. A zero can also be false where the real crystal has a lower symmetry."}, "values": {"band_gap_eV": 0.0, "band_gap_with_spin_orbit_eV": 0.0}, "structure": {"origin_choice": 2, "cell": {"a": 4.659, "c": 10.877}, "sites": [["La", "2c", 0.25, 0.25, 0.2448], ["Pd", "2a", 0.75, 0.25, 0], ["Pd", "2c", 0.25, 0.25, 0.6195], ["Sn", "2b", 0.75, 0.25, 0.5], ["Bi", "2c", 0.25, 0.25, 0.8659]], "relaxed_in": "r²SCAN", "starting_structure": "a calculated one from the Open Quantum Materials Database"}, "ground_state": {"method": "r²SCAN", "program": "dft", "energy_above_hull_meV_per_atom": 61, "band_gap_eV": 0.0, "band_gap_with_spin_orbit_eV": 0.0, "magnetic_order": "none"}, "notes_on_the_results": {"notes": ["When HSE06 is made self-consistent with spin–orbit coupling, there is still no gap."]}, "run_times": {"this_property": ["HSE06 single point with band energies (10 atoms, 64 k-points, bands at 5 k-points): 28 s on 16 vCPUs (AMD EPYC).", "r²SCAN+SOC single point with band energies (10 atoms, 147 k-points, with a search for the band edges over many further k-points): 37 s on 16 vCPUs (AMD EPYC).", "HSE06+SOC single point with band energies (10 atoms, 64 k-points, bands at 3 k-points): 3.4 min on 32 vCPUs (Intel Xeon).", "Together these used 2.1 vCPU-hours."]}}